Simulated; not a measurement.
{"formula": "AgZn2InS4", "space_group": "I-42m", "property": "point defect", "of": {"defect": "S vacancy"}, "method": {"name": "DD-RSH-CAM supercell at one k-point, with the atoms held where r²SCAN left them after a search in PBEsol, and corrected for its size", "program": "VASP 6.6.1, with our DFT code for the band gap and the permittivities, and pydefect 0.10.1 for the correction", "known_error": "Seven anion vacancies' levels were 0.2 eV from measured ones on average."}, "notes": ["Charges from +2 to −2 were calculated, in a supercell of 48 atoms whose images lie 10.5 Å apart. There, at one mean-value k-point, away from Γ, VASP relaxed 13 defect structures with PBEsol, and then, with r²SCAN, the best at each charge that the defect held. A relaxation stops, often at its first step in the second functional, once it is predicted to gain under 4 meV more in the first or 8 meV in the second, and that gain is counted. One that runs out of steps may have up to 50 meV left. The size correction (after Kumagai and Oba) uses a static permittivity of 9.1 to 9.3 by axis.", "The remaining notes are on the crystal's structure and ground state.", "r²SCAN puts Cu's and Ag's filled d levels too high, so such a compound's gap is typically 0.6 to 1.1 eV too narrow, and can close."], "values": {"host_band_gap_eV": 2.75, "stable_charges": [2, 0], "transition_levels": [{"charges": "+2/0", "above_valence_band_eV": 1.22, "below_conduction_band_eV": 1.53}]}, "structure": {"cell": {"a": 5.588, "c": 11.236}, "sites": [["Ag", "2a", 0, 0, 0], ["Zn", "4d", 0, 0.5, 0.25], ["In", "2b", 0, 0, 0.5], ["S", "8i", 0.2455, 0.2455, 0.3637]], "relaxed_in": "r²SCAN", "starting_structure": "a calculated one, made by putting other elements into a structure from the Materials Project or the Crystallography Open Database and relaxing it with the learned potential PET-OMat"}, "ground_state": {"method": "r²SCAN", "program": "our DFT code", "energy_above_hull_meV_per_atom": 18, "magnetic_order": "none"}, "notes_on_the_results": {"notes": ["VASP then ran DD-RSH-CAM on five of the defect's structures and on the perfect cell, with the atoms held. Those are the states that were stable in r²SCAN or might become so, and the hybrid hasn't tested any other charge. The valence-band top is the perfect cell's highest level, moved by r²SCAN's step from its k-point to the true top, and the gap of 2.8 eV is DD-RSH-CAM's by our DFT code. DD-RSH-CAM's share of exact exchange falls from 100% at short range to 17% at long range, which is the inverse of the crystal's electronic permittivity, and is half way between at 0.4 Å.", "As the Fermi level rises through the gap, the defect's charge goes from +2 to 0. (+2/0) lies 1.22 eV above the valence-band top and 1.53 eV below the conduction-band bottom. It takes more than one electron at once (negative U), and there the charge +1 lies 0.26 eV higher. No negative state was found to be stable in the gap (though the crossing (0/−1) lies only 0.37 eV inside the conduction band).", "Counting from the valence-band top, the study from r²SCAN's energies, in HSE06's gap of 2.2 eV, has (+2/0) at 0.78 eV. That puts (+2/0) 1.40 eV below HSE06's conduction-band bottom.", "At a charge of +2, its 2 nearest Zn (at first 2.35 Å away) move about 0.65 Å outwards, its nearest In (at first 2.47 Å away) moves about 0.7 Å outwards, and its nearest Ag (at first 2.53 Å away) moves about 0.5 Å outwards. At a charge of 0, its 2 nearest Zn (at first 2.35 Å away) move about 0.4 Å outwards, its nearest In (at first 2.47 Å away) moves about 0.6 Å inwards, and its nearest Ag (at first 2.53 Å away) moves about 0.7 Å inwards."]}, "run_times": {"this_property": ["Our DFT code, r²SCAN DFPT permittivity and Born charges with their ground state (8 atoms, 5×5×5 k-mesh, 7×7×7 k-mesh for the density and further k-points of its own for the field's response): 27 s on 16 vCPUs (AMD EPYC).", "Our DFT code, RPA@r²SCAN dielectric matrix at one q-point with its ground state (8 atoms, 4 k-points, 732 empty bands, 150 eV screening cutoff): 15 s on 16 vCPUs (AMD EPYC).", "Our DFT code, DD-RSH-CAM single point (8 atoms, 75 k-points): 29 s on 16 vCPUs (AMD EPYC).", "Our DFT code, r²SCAN single point (8 atoms, 75 k-points): 9 s on 4 vCPUs (AMD EPYC).", "Our DFT code, HSE06 single point (8 atoms, 75 k-points): 25 s on 16 vCPUs (AMD EPYC).", "Our DFT code, r²SCAN single point with band energies (8 atoms, 147 k-points, bands at 4 k-points): 10 s on 4 vCPUs (AMD EPYC).", "Our DFT code, r²SCAN DFPT Γ-point phonons, permittivity and Born charges with their ground state (8 atoms, 5×5×5 k-mesh, 7×7×7 k-mesh for the density and further k-points of its own for the field's response): 28 s on 16 vCPUs (AMD EPYC).", "pydefect, finite-size charge corrections, 18 runs: 2 to 3 s each on 4 vCPUs, summing to 44 s.", "Its runs, timed or not, include those on the perfect crystal, and the semilocal search for the defect's structures."]}}